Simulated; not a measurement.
{"formula": "K3AlF6", "space_group": "Fm-3m", "property": "lattice thermal conductivity", "of": {"temperature_K": 300}, "method": {"name": "harmonic phonons by finite displacements in r²SCAN", "program": "Our DFT code for the forces and phonopy 4.13 for the interpolation, with our own scripts for the force constants and sums", "known_error": "In our tests of r²SCAN, 11 of 136 crystals with a measured structure had an imaginary mode, and in 7 crystals whose lowest mode was at 20i to 73i cm⁻¹, VASP's lay within 9 cm⁻¹ of it."}, "notes": ["The remaining notes are on the crystal's structure and ground state.", "A real form can lie above another if it is made at high pressure or temperature. DFT can also misrank two forms, as r²SCAN puts rutile above anatase, and hcp Co above bcc.", "The gap of a halide in r²SCAN is typically 25 to 35% too narrow, by our tests."], "caution": "Some of these results are doubtful; see the notes after them.", "values": {"conductivity_W_per_m_K": null}, "structure": {"cell": {"a": 8.546}, "sites": [["K", "4a", 0, 0, 0], ["K", "8c", 0.25, 0.25, 0.25], ["Al", "4b", 0.5, 0.5, 0.5], ["F", "24e", 0.2885, 0, 0]], "relaxed_in": "r²SCAN", "starting_structure": "a calculated one from the Materials Project"}, "ground_state": {"method": "r²SCAN", "program": "our DFT code", "energy_above_hull_meV_per_atom": 18, "magnetic_order": "none"}, "notes_on_the_results": {"notes": ["No conductivity was calculated, since the Boltzmann equation needs every phonon to be real.", "There are imaginary modes at 8 of the 8 wavevectors that were calculated. The lowest calculated mode is 83i cm⁻¹ at Γ. It has 100% of its kinetic energy on F. F moves furthest. So the crystal would distort at 0 K, unless zero-point motion prevents it. Heat can make such a structure stable, which harmonic phonons can't show.", "The remaining notes are on the crystal's structure and ground state.", "The crystal lies 18 meV per atom above another structure of this formula, one from the Materials Project in space group I4/m."]}, "run_times": {"this_property": ["Our DFT code, r²SCAN single point, 13 runs: from 10 s (10 atoms, 4×4×4 k-mesh) to 27 s (20 atoms, 32 k-points) on 4 vCPUs (Intel Xeon), summing to 4.2 min.", "Our DFT code, r²SCAN single point, 27 runs (40 atoms, 16 k-points): 8 to 18 s each on 16 vCPUs, summing to 5.1 min.", "Our DFT code, r²SCAN DFPT permittivity and Born charges with their ground state (10 atoms, 4×4×4 k-mesh, further k-points of its own for the field's response): 13 s on 4 vCPUs (Intel Xeon).", "phonopy, phonon spectrum and thermal properties from given force constants (10 atoms): 3 s on 4 vCPUs (AMD EPYC).", "phonopy, phonon density of states from given force constants (10 atoms): 4 s on 4 vCPUs (AMD EPYC).", "Together these used 1.7 vCPU-hours."]}}